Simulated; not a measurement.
{"step": "CH3CC* → CH2CC* + H*", "face": "NbSi₂(10-12)", "about": "Part of a network of reactions for the thermal atomic layer deposition of NbSi2 on itself. The slab was cut from the crystal at rev-vdW-DF2's lattice (a = 4.810, c = 6.607 Å), and is 7.6 Å thick, with its lowest 52% of atoms held and Si outermost. In rev-vdW-DF2 it had the lowest surface energy, by only 1 to 3%, of 24 endings of 6 low-index faces that aren't polar, each in its smallest cell, at chemical potentials midway between those of the film's equilibria with its two neighbouring solids. In rev-vdW-DF2's tests of this slab with Cl, CO and an adatom, a finer k-mesh than the energies' moved an energy of adsorption by up to 0.006 eV (0.5%), a wider cell (where the site was the same) by 0.01 eV (1.0%), and more held layers by 0.03 eV (2.5%), where the percentages are of those energies' mean size.", "method": "Plane-wave PAW DFT in our DFT code. rev-vdW-DF2 made the structures and vibrations, from starts that learned potentials proposed, and r²SCAN+rVV10, optB88-vdW and RPBE are single points on those structures. optB88-vdW is close kin to rev-vdW-DF2, so their agreement shows little, and RPBE has no dispersion, so it binds large fragments too weakly. A star marks what is adsorbed. Each fragment is alone in its cell on a clean face, where a film that grows is crowded and rough. Energies are electronic, with no zero-point energy unless they say so. The slab is Nb27Si60, with its lowest 45 atoms held, in a cell of 1.53 nm² by 25 Å, with a dipole correction. Its k-mesh is 2×2 shifted for structures and 3×3 shifted for energies, which are extrapolated from a Gaussian smearing of 0.2 eV. Each energy had a search for lower electronic states. rev-vdW-DF2's also tested for a magnet, and the other methods have spin only where it found one. Wavenumbers are with the slab held still, so by the reduced mass the stretch of a bond to one of its atoms is too low, by up to about half where that atom is much the lighter. Reactants and products are each at their lowest found, and apart, from runs that aren't among those timed here. Atoms count as bonded within 1.22 times the sum of their covalent radii plus 0.1 Å, and hollows of different stacking aren't told apart.", "search": "The learned potential PET-MAD began 18 scans and 40 guesses with the bonds half made, and refined the lowest, which it also tried at 24 other places. Another learned potential climbed from 32 copies of the lowest tops. DFT tried 2 of the lowest paths, and a lower one may exist. Moves between sites and conformers are taken to be faster than the step. One calculator jumped between all these structures, which is the likely cause of any warning on its trajectory's energy.", "known_errors": ["Against 15 barriers of small molecules on Ru, Rh, Ir and NiAl, derived from measurements (three are those of functionals that match molecular beams, one of them RPBE), the mean absolute error was 0.41 eV (46% of the mean size) in rev-vdW-DF2, 0.50 (55%) in r²SCAN+rVV10, 0.35 (39%) in optB88-vdW and 0.16 (18%) in RPBE. On average rev-vdW-DF2 put the 7 from the gas 0.56 eV (77%) too low, the 5 splittings on the surface 0.29 eV (31%) too low and the 3 recombinations 0.28 eV (22%) too high. In rev-vdW-DF2, 29 differences between them of over 0.2 eV (0.87 on average) were 58% off, and 86% had the right sign. So rev-vdW-DF2 missed our pass mark (0.2 eV and 25%, with differences under 50% off and 85% right in sign). RPBE met it. Trends between faces are barely tested. No measured case had a halogen, a precursor or a large ligand, or was on Mo or a silicide.", "A random 162 steps were searched again on PET-MAD alone, about three times as hard and from another seed. In rev-vdW-DF2 its top was over 0.1 eV lower (about 14% of a typical barrier) in 24, and that much higher in 11. Only 10 of the lower ones were converged saddles that lead to the products, and those were at most 0.5 eV lower.", "As a test of the program alone, VASP made r²SCAN+rVV10 single points on the same structures for 1099 steps of smaller fragments without spin. Its barriers differed from our DFT code's by a mean 0.004 eV (0.6% of their mean size), and by at most 0.03."], "outcome": "The top is a saddle that was converged on DFT's forces, with a negative curvature along its mode. DFT relaxations from its two sides gave the structures before and after it. Those could stop at 0.05 eV/Å, so either may be a shelf and no true minimum.", "top_above_the_reactants_eV": {"rev-vdW-DF2": 1.17, "r²SCAN+rVV10": 1.22, "optB88-vdW": 1.24, "RPBE": 1.36, "range": "0.19 eV, 15% of their mean size (0.07 eV without RPBE)"}, "reaction_energy_eV": {"rev-vdW-DF2": 0.23, "r²SCAN+rVV10": 0.21, "optB88-vdW": 0.32, "RPBE": 0.52, "range": "0.31 eV, 97% of their mean size (0.11 eV without RPBE)", "signs": "agree"}, "rates": {"about": "By transition-state theory, at kT/h over the highest in free energy of the top and the two sides, with no tunnelling, diffusion or count of equivalent paths. Where two fragments meet, a constant is per site, and is to be multiplied by both coverages. The adsorbate's atoms vibrate harmonically on a rigid slab, with imaginary modes and those under 50 cm⁻¹ raised to that, which understates the entropy of what is loosely bound.", "°C": [200, 300, 400], "forward": {"rev-vdW-DF2_zero_point_change_to_the_top_eV": -0.18, "rev-vdW-DF2_prefactor_over_the_top_at_300_°C_per_s": "3.4e+12", "log10_rate_constant_per_s": {"rev-vdW-DF2": [1.9, 3.8, 5.1], "r²SCAN+rVV10": [1.3, 3.3, 4.7], "optB88-vdW": [1.1, 3.1, 4.6], "RPBE": [-0.1, 2.1, 3.7], "range": [2.0, 1.7, 1.4], "range_without_RPBE": [0.8, 0.7, 0.5]}}, "backward": {"rev-vdW-DF2_zero_point_change_to_the_top_eV": -0.05, "rev-vdW-DF2_prefactor_over_the_top_at_300_°C_per_s": "1.5e+13", "log10_rate_constant_per_s": {"rev-vdW-DF2": [3.5, 5.3, 6.5], "r²SCAN+rVV10": [2.8, 4.7, 6.0], "optB88-vdW": [3.7, 5.4, 6.6], "RPBE": [4.7, 6.2, 7.3], "range": [1.9, 1.5, 1.3], "range_without_RPBE": [0.9, 0.7, 0.6]}}}, "in_rev-vdW-DF2": {"apart": {"CH3CC*": "C to 1 Nb and 2 Si; C to 1 Nb and 1 Si", "CH2CC*": "C to 1 Nb and 2 Si; C to 1 Nb and 1 Si; C to 2 Nb; H to 1 Nb", "H*": "H to 1 Nb and 1 Si"}, "along_the_path": {"before": {"eV_against_the_top_on_the_structures_mesh": -1.18, "parting_C3–H6_Å": 1.1, "bonded": "C to 1 Nb and 2 Si; C to 1 Nb and 1 Si"}, "top": {"eV_against_the_top_on_the_structures_mesh": 0.0, "parting_C3–H6_Å": 1.68, "bonded": "C to 1 Nb and 2 Si; C to 1 Nb and 1 Si; H to 1 Nb and 1 Si"}, "after": {"eV_against_the_top_on_the_structures_mesh": -0.67, "parting_C3–H6_Å": 2.8, "bonded": "C to 1 Nb and 2 Si; C to 1 Nb and 1 Si; C to 2 Nb; H to 1 Nb; H to 1 Si"}}, "at_the_top": {"bonds_to_the_slab_Å": {"C1–Si(s)": [1.9, 1.91], "C1–Nb(s)": [2.29], "C2–Si(s)": [1.87], "C2–Nb(s)": [2.39], "H6–Si(s)": [1.82], "H6–Nb(s)": [1.98]}, "own_bonds_Å": {"C1–C2": 1.44, "C2–C3": 1.46, "C3–H4": 1.1, "C3–H5": 1.1}, "bader_charge_e": -2.66, "bader_charges_e": {"C1": -1.51, "C2": -0.79, "C3": -0.15, "H4": 0.04, "H5": 0.05, "H6": -0.29}, "work_function_eV": {"clean": 4.98, "with_it": 4.71}, "d_band_centre_of_the_bonded_atoms_when_clean_eV": 0.6, "largest_move_of_a_slab_atom_Å": 0.54, "wavenumbers_cm-1": "917i 228 237 326 446 484 522 596 669 845 972 1025 1102 1257 1313 1396 2956 3038", "structure_Å": "C1 0.00 0.00 0.36; C2 1.27 -0.63 0.56; C3 2.49 -0.07 1.14; H4 2.43 0.93 1.58; H5 3.10 -0.76 1.74; H6 3.87 0.49 0.35; Nb(s) 1.10 0.30 -1.63; Si(s) -1.41 -0.87 -0.59; Si(s) -0.35 1.85 0.15; Si(s) 1.71 -2.19 -0.38; Nb(s) 4.10 -0.85 -1.09; Si(s) 5.04 1.63 -0.47"}}, "run_times": ["a search for a fragment's poses with the learned potential PET-MAD (93 atoms): 476 s on 16 vCPUs (AMD EPYC).", "a search for a step's saddles with the learned potential PET-MAD (93 atoms): 893 s on 16 vCPUs (AMD EPYC).", "rev-vdW-DF2 search for a saddle and its ends in our DFT code, with the learned potential PET-MAD choosing the steps (93 atoms): 848 s on 16 vCPUs (AMD EPYC).", "rev-vdW-DF2 relaxation of a slab in our DFT code (87 atoms): 33 s on 16 vCPUs (AMD EPYC).", "rev-vdW-DF2 single point on a slab in our DFT code, with a search for lower electronic states, 3 runs (87 to 93 atoms): 16 to 708 s each on 16 vCPUs (AMD EPYC, Intel Xeon).", "r²SCAN+rVV10 single point on a slab in our DFT code, with a search for lower electronic states, 2 runs (87 to 93 atoms): 89 to 191 s each on 16 vCPUs (AMD EPYC).", "optB88-vdW single point on a slab in our DFT code, with a search for lower electronic states, 2 runs (87 to 93 atoms): 48 to 54 s each on 16 vCPUs (AMD EPYC).", "RPBE single point on a slab in our DFT code, with a search for lower electronic states, 2 runs (87 to 93 atoms): 24 to 105 s each on 16 vCPUs (AMD EPYC, Intel Xeon).", "searches for saddles and their ends with a learned potential, and not DFT (93 atoms): 7 s on one shared H100.", "rev-vdW-DF2 force constants of an adsorbate by finite differences in our DFT code (93 atoms): 578 s on 16 vCPUs (AMD EPYC)."]}